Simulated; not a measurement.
{"formula": "ScCr2HfS6", "space_group": "R3", "property": "plasma frequency and Fermi velocity", "method": {"name": "r²SCAN", "program": "The DFT code and BoltzTraP2 26.3.1", "known_error": "In our tests on 28 metals, its plasma frequencies missed the measured ones by 13% in the median and were mostly too high, most of all in the magnets Fe and FeSn, at 1.7 and 2.6 times the measured."}, "notes": ["BoltzTraP2 interpolated the bands from 568 irreducible k-points. The sums over the Fermi surface are at 300 K, without spin–orbit coupling. The plasma frequency is Drude's, unscreened. All electrons are taken to have one mean free path λ, which isn't calculated. Correlations that make electrons heavier are left out.", "These are the figures of the magnetic order that is given, and can change much with that order.", "The remaining notes are on the crystal's structure and ground state.", "Without a U, r²SCAN can turn an insulating sulfide or selenide with moments into a metal, as r²SCAN did GaV₄S₈ in our tests, though most such metals had no gap in HSE06 either.", "r²SCAN can give a metal moments that are too large, or that the real one lacks, and can choose the wrong order."], "caution": "The crystal's structure or ground state is in some doubt; see the notes after the results.", "values": {"plasma_frequency_eV": 1.25, "rms_fermi_velocity_1e5_m_per_s": 1.89, "resistivity_times_mean_free_path_1e-16_ohm_m2": 64.2, "lowest_plasma_frequency_eV": 1.21, "highest_plasma_frequency_eV": 1.33, "resistivity_times_mean_free_path_along_best_axis_1e-16_ohm_m2": 58.0, "resistivity_times_mean_free_path_along_worst_axis_1e-16_ohm_m2": 67.8, "spin_polarisation_of_current_percent": 100}, "structure": {"cell": {"a": 6.257, "c": 17.271}, "sites": [["Sc", "3a", 0, 0, 0], ["Cr", "3a", 0, 0, 0.187], ["Cr", "3a", 0, 0, 0.6882], ["Hf", "3a", 0, 0, 0.5018], ["S", "9b", 0.0246, 0.3475, 0.7636], ["S", "9b", 0.0309, 0.6858, 0.2628]], "relaxed_in": "r²SCAN", "starting_structure": "a calculated one from the Alexandria database"}, "ground_state": {"method": "r²SCAN", "program": "dft", "energy_above_hull_meV_per_atom": 67, "magnetic_order": "ferromagnetic"}, "notes_on_the_results": {"notes": ["The plasma frequency is 1.21 eV in the ab plane and 1.33 along c, with a root mean square of 1.25.", "The resistivity times λ is 67.8 × 10⁻¹⁶ Ω m² in the ab plane and 58.0 along c, with a harmonic mean of 64.2.", "The mean plasma frequency is 1.25 eV for the majority spin and 0.00 eV for the minority spin, which add in squares. In these sums the two spins have 0.33 and 0.00 states per eV and atom. With one relaxation time, the current's spin polarisation is 100%, in favour of the majority spin.", "The remaining notes are on the crystal's structure and ground state.", "The Cr ions lie on a symmetry axis and, by a rough count from the net moment, may have their d level partly filled, and no run started from a Jahn–Teller distortion that alternates from ion to ion. So r²SCAN could have missed a gap that needs such a distortion, or an order of the orbitals or charges."]}, "run_times": {"this_property": ["r²SCAN single point with band energies, 5 runs (10 atoms, 8×8×8 k-mesh, spin-polarised): from 25 s (bands at 74 k-points) to 53 s (bands at 568 k-points) on 16 vCPUs (AMD EPYC), summing to 3.0 min.", "BoltzTraP2, band interpolation and Boltzmann transport, 3 runs (10 atoms): from 3 s (5 bands, 74 irreducible k-points) to 3 s (6 bands, 568 irreducible k-points) on 4 vCPUs (Intel Xeon), summing to 9 s.", "Together these used 48 vCPU-minutes."]}}